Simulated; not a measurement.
{"formula": "W2Mn5AlB2", "space_group": "P4/mbm", "property": "Bader charges", "method": {"name": "r²SCAN, with Bader's analysis of the density", "program": "our DFT code", "known_error": "In our tests on over 100 crystals, our DFT code's and VASP's mean charges of an element differed by 0.01 e in the median, and by about 0.3 e at most, in perchlorates, where our DFT code's match a calculation with all the electrons."}, "notes": ["Sites are numbered by element in the order of the structure's list, and are given only where an element's atoms differ by 0.05 e or more.", "A Bader charge is not an oxidation state: in a salt it's usually smaller, and in an alloy it also counts how the atoms share the space.", "Our own script averages the atoms' charges, and gives any maximum of the density on a bond between two like atoms of a non-metal or metalloid to those atoms.", "Electrons between the atoms, as in an electride, count as an atom's unless the density has a maximum there.", "The values leave out spin–orbit coupling.", "The remaining notes are on the crystal's structure and ground state.", "r²SCAN can give a metal moments that are too large, or that the real one lacks, and can choose the wrong order."], "values": {"mean_charges_e": {"W": 0.48, "Mn": -0.05, "Al": 1.31, "B": -1.0}, "charges_of_unlike_sites_e": {"Mn1": 0.17, "Mn2": -0.11}, "mean_basin_volumes_Å3": {"W": 15.2, "Mn": 11.3, "Al": 7.8, "B": 8.8}}, "structure": {"cell": {"a": 8.458, "c": 3.142}, "sites": [["W", "4g", 0.1743, 0.6743, 0], ["Mn", "2c", 0, 0.5, 0.5], ["Mn", "8j", 0.0686, 0.2187, 0.5], ["Al", "2a", 0, 0, 0], ["B", "4g", 0.3794, 0.8794, 0]], "relaxed_in": "r²SCAN", "starting_structure": "a calculated one from the Alexandria database"}, "ground_state": {"method": "r²SCAN", "program": "our DFT code", "energy_above_hull_meV_per_atom": 133, "magnetic_order": "ferrimagnetic"}, "run_times": {"this_property": ["Our DFT code, r²SCAN single point with Bader charges (20 atoms, 400 k-points, spin-polarised): 92 s on 16 vCPUs (Intel Xeon)."]}}